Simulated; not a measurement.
{"formula": "Cs3NbSe4", "space_group": "Pnma", "property": "refractive index and optical absorption", "method": {"name": "r²SCAN+rVV10 by independent particles, moved to HSE06's gap, without excitons, local fields, phonons or spin–orbit coupling", "program": "dft", "known_error": "In our tests on 54 crystals with direct gaps over 1.2 eV, it missed the refractive index measured below the gap by 3% on average, while Abbe numbers were about a quarter too high, and absorption near the edge was often only half the measured."}, "notes": ["The onsets share the error of HSE06's gap. In our tests on 150 semiconductors to which it gave 1 to 4 eV, HSE06 missed the measured gap by 0.3 eV on average, and was up to about 1 eV too narrow in ionic ones.", "The remaining notes are on the crystal's structure and ground state.", "The gap in r²SCAN+rVV10 is typically 20 to 30% too narrow, by our tests."], "caution": "The crystal's structure or ground state is in some doubt; see the notes after the results.", "values": {"refractive_index_at_long_wavelengths": 2.14, "electronic_permittivity": 4.58, "refractive_index_at_589_nm": 2.31, "refractive_index_at_589_nm_by_polarisation": {"along a": 2.3, "along b": 2.32, "along c": 2.3}, "birefringence_at_long_wavelengths": 0.021, "birefringence_at_589_nm": 0.028, "abbe_number": 7.6, "onset_of_direct_absorption_at_1_per_μm_eV": 3.06, "onset_above_band_gap_eV": 0.11, "onset_of_direct_absorption_at_10_per_μm_eV": 3.21, "direct_absorption_at_589_nm_per_μm": 0, "efficiency_of_an_ideal_solar_cell_0.5_μm_thick_by_direct_absorption_percent": 3.8}, "structure": {"cell": {"a": 10.241, "b": 11.822, "c": 10.249}, "sites": [["Cs", "4c", 0.1449, 0.25, 0.093], ["Cs", "8d", 0.0462, 0.5398, 0.2935], ["Nb", "4c", 0.2205, 0.25, 0.5203], ["Se", "4c", 0.0029, 0.25, 0.4303], ["Se", "4c", 0.2058, 0.25, 0.7536], ["Se", "8d", 0.1672, 0.5817, 0.9532]], "relaxed_in": "r²SCAN+rVV10", "starting_structure": "a measured one from the Crystallography Open Database"}, "ground_state": {"method": "r²SCAN+rVV10", "program": "dft", "energy_above_hull_meV_per_atom": 0, "magnetic_order": "none"}, "notes_on_the_results": {"notes": ["Every transition is moved up by 0.54 eV, which makes the least direct gap 2.95 eV, as in HSE06. That is also its band gap.", "The transition across r²SCAN+rVV10's least direct gap, at Γ, is forbidden or nearly so: its Kane energy 2|p|²/m is under 0.01 eV. The first transition at that point whose mean Kane energy is 1 eV or more lies 0.43 eV higher.", "The polarisations' onsets lie close together: their spread, from where one reaches 1 per μm to where all do, is 0.04 eV.", "Up to 10 eV, the mean ε₂, smoothed by 0.1 eV, has 5 peaks, of which the lowest in energy and the most prominent are 6.6 at 3.5 eV, 6.4 at 4.3 eV, 3.8 at 5.0 eV and 5.8 at 6.0 eV.", "Sunlight (AM1.5G) offers 2.1 mA/cm² above the band gap of 2.95 eV, of which a film 500 nm thick on a mirror, with no reflection at its front, absorbs 1.6. With only the radiative loss of a perfect absorber with that gap, a film's efficiency would be 3.8%.", "The remaining notes are on the crystal's structure and ground state.", "Learned potentials relaxed some other structures of this formula and put them higher, and DFT didn't calculate them, so one may still be lower."]}, "run_times": {"this_property": ["HSE06 single point with band energies (32 atoms, 4 k-points, bands at 4 k-points): 34 s on 32 vCPUs (AMD EPYC).", "r²SCAN+rVV10 single point with independent-particle optics (32 atoms, 3×3×3 k-mesh, 435 bands, k·p interpolation between the k-points): 1.9 min on 16 vCPUs (Intel Xeon).", "r²SCAN+rVV10 single point with independent-particle optics (32 atoms, 3×3×3 k-mesh, 1 k-point for the optics, 88 empty bands): 43 s on 16 vCPUs (AMD EPYC).", "Together these used 61 vCPU-minutes."]}}